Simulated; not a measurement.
{"formula": "AgAuTeSe3", "space_group": "P2_1/m", "property": "point defect", "of": {"defect": "S on Se's site", "site": ["Se", "2e", 0.3977, 0.25, 0.35]}, "method": {"name": "HSE06 supercell at one k-point, with the atoms held where r²SCAN+rVV10 left them after a search in PBEsol, and corrected for its size", "program": "VASP 6.6.1, with our DFT code for the band gap and the permittivities, and pydefect 0.10.1 for the correction", "known_error": "This sort of defect wasn't checked systematically, but donors' levels deeper than 0.1 eV were 0.3 eV from measured ones on average, and anion vacancies' 0.5 eV; those tests had no host whose gap r²SCAN closes."}, "notes": ["An electron that might trap itself beside it wasn't sought. Only the nearest neighbours are listed, so longer bonds may be left out.", "The remaining notes are on the crystal's structure and ground state.", "r²SCAN+rVV10 puts Cu's and Ag's filled d levels too high, so such a compound's gap is typically 0.6 to 1.1 eV too narrow, and can close."], "caution": "Some of these results are doubtful; see the notes after them.", "values": {"host_band_gap_eV": 0.22, "stable_charges": [0], "transition_levels": []}, "structure": {"cell": {"a": 4.437, "b": 7.856, "c": 8.646, "beta": 96.69}, "sites": [["Ag", "2e", 0.4893, 0.25, 0.6482], ["Au", "2a", 0, 0, 0], ["Te", "2e", 0.3828, 0.25, 0.9502], ["Se", "2e", 0.3977, 0.25, 0.35], ["Se", "4f", 0.0628, 0.0102, 0.2923]], "relaxed_in": "r²SCAN+rVV10", "starting_structure": "a calculated one, made by putting other elements into a structure from the Materials Project or the Crystallography Open Database and relaxing it with the learned potential PET-OMat"}, "ground_state": {"method": "r²SCAN+rVV10", "program": "our DFT code", "energy_above_hull_meV_per_atom": 36, "magnetic_order": "none"}, "notes_on_the_results": {"notes": ["Charges from +2 to −2 were calculated, in a supercell of 48 atoms whose images lie 11.6 Å apart. There, at one mean-value k-point, away from Γ, VASP relaxed 16 defect structures with PBEsol, and then, with r²SCAN+rVV10, the best at each charge that the defect held. A relaxation stops, often at its first step in the second functional, once it is predicted to gain under 4 meV more in the first or 8 meV in the second, and that gain is counted. One that runs out of steps may have up to 50 meV left. The size correction (after Kumagai and Oba) uses a static permittivity of 11 to 28 by axis, from our DFT code's perturbation theory with r²SCAN. That functional gives this crystal next to no gap, so the permittivity is a rough one, from a coarse k-mesh that avoids the points of high symmetry, and with the response to a field in HSE06. Of two sites it is on the one that is lowest at a charge of 0, by 0.05 eV in PBEsol. Its other charges were started only there, and on another site its levels may differ.", "VASP then ran HSE06 on one of the defect's structures and on the perfect cell, with the atoms held. Those are the states that were stable in r²SCAN or might become so, and the hybrid hasn't tested any other charge. The valence-band top is the perfect cell's highest level, moved by r²SCAN's step from its k-point to the true top, and the gap of 0.2 eV is HSE06's by our DFT code. Spin–orbit coupling is left out, and may narrow that gap by up to a few tenths of an eV.", "The defect is neutral at every Fermi level, with no level found in the gap. No positive state was found to be stable in the gap. No negative state was found to be stable in the gap.", "Counting from the valence-band top, the study from r²SCAN+rVV10's energies, in the same gap, has no level in the gap.", "At a charge of 0, it has 2 Se at 2.29 Å and 1 Ag at 2.47 Å, where Se had 2 Se at 2.42 Å and 1 Ag at 2.56 Å.", "In r²SCAN+rVV10 the crystal's bands meet or nearly do, so its step to the valence-band top is rough."]}, "run_times": {"this_property": ["Our DFT code, r²SCAN single point, 2 runs (12 atoms): 9 s (45 k-points) and 44 s (300 k-points) on 4 vCPUs (Intel Xeon 6975P-C).", "Our DFT code, r²SCAN single point with band energies, 3 runs (12 atoms): from 22 s (160 k-points, bands at 10 k-points) to 40 s (160 k-points, bands at 248 k-points) on 4 vCPUs, summing to 85 s.", "Our DFT code, HSE06 single point with band energies (12 atoms, 54 k-points, bands at 7 k-points): 5.2 min on 16 vCPUs (Intel Xeon Platinum 8488C).", "Our DFT code, HSE06 single point (12 atoms, 54 k-points): 3.8 min on 16 vCPUs (AMD EPYC).", "Our DFT code, r²SCAN DFPT permittivity and Born charges with their ground state, stopped by an error (12 atoms, 45 k-points): 6.9 min on 16 vCPUs (Intel Xeon).", "Our DFT code, HSE06 DFPT permittivity and Born charges with their ground state (12 atoms, 45 k-points): 31 min on 32 vCPUs (AMD EPYC).", "Our DFT code, r²SCAN DFPT Γ-point phonons with their ground state (12 atoms, 45 k-points): 69 min on 4 vCPUs (Intel Xeon 6975P-C).", "pydefect, finite-size charge corrections, 12 runs: 1 to 2 s each on 4 vCPUs, summing to 22 s.", "Its runs, timed or not, include those on the perfect crystal, and the semilocal search for the defect's structures."]}}